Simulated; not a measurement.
{"series": "Core levels after adsorption of ZrCl4 on TiN(111)", "what_changes": "how the surface is ended", "about": "These values are gathered from the members' own records, and the series may have further members that aren't given here. A pair of members is compared in the methods that have both. The methods disagree on it if two put it in opposite orders, each by more than any stated margin, and it's otherwise too close to tell if one is within that margin. Signs are counted likewise. A percentage is null where the mean size is within the margin. Agreement between methods doesn't show that they're right.", "quantities": [{"quantity": "Zr 3d5/2 binding energy from the Fermi level, in eV", "methods_and_checks": ["Plane-wave PAW DFT in VASP 6.6.1, as the difference of total energies with and without a core hole, corrected on a surface for the hole's periodic images. Each functional takes the same structure, which r²SCAN+rVV10 in our DFT code relaxed, mostly from a learned potential's proposal. Each element's binding energies are tied to one measured line, so the functionals' agreement on their size shows little, and it's their changes between members that test them. The runs have a frozen core, and on our test molecules r²SCAN's 2p shifts of Al, Si, P and S were on average 6 to 7% larger than all-electron PySCF's, by up to 0.6 eV, and some metals' were off by as large a share or more. A small shift whose initial- and final-state parts nearly cancel can be off by a larger one. A member with unlike atoms of an element gives the sort that its note names. Unless the quantity names an element, that atom can be of another element from one member to the next, as the one that binds comes first. Outside metals each face has its own zero, its vacuum level, so a change of binding energy between faces includes that of their potentials, and spectra wouldn't show it as it stands. Members can differ in their site and coverage, and their own records have the known errors."], "members": [{"member": "TiN(111), with a full layer of NH in the places of the next N", "note": "3d5/2 of Zr in ZrCl4, bonded to 4 Cl, and to 3 N of the surface; its sort is unchecked against measurements", "r²SCAN": 181.52, "RPBE": 181.24, "PBEsol": 181.15}, {"member": "TiN(111), with a full layer of O in the places of the next N, and H on one O in three", "note": "3d5/2 of Zr in ZrCl4, bonded to 4 Cl, and to O of the surface; its sort is unchecked against measurements", "r²SCAN": 181.64, "RPBE": 181.39, "PBEsol": 181.3}], "agreement": {"margin": 0.1, "all methods": {"on_each_member's_sign": {"agree": 2, "disagree": 0}, "on_each_pair's_order": {"agree": 1, "disagree": 0}}, "RPBE against r²SCAN": {"on_each_member's_sign": {"agree": 2, "disagree": 0}, "on_each_pair's_order": {"agree": 1, "disagree": 0}, "mean_difference": -0.265, "mean_absolute_difference_as_percent_of_the_mean_size": 0.1, "mean_absolute_difference_in_changes_between_members_as_percent_of_their_mean_size": 25.0}, "PBEsol against r²SCAN": {"on_each_member's_sign": {"agree": 2, "disagree": 0}, "on_each_pair's_order": {"agree": 1, "disagree": 0}, "mean_difference": -0.355, "mean_absolute_difference_as_percent_of_the_mean_size": 0.2, "mean_absolute_difference_in_changes_between_members_as_percent_of_their_mean_size": 25.0}}}, {"quantity": "shift from free ZrCl4's Zr bonded to 4 Cl, in eV", "methods_and_checks": ["Plane-wave PAW DFT in VASP 6.6.1, as the difference of total energies with and without a core hole, corrected on a surface for the hole's periodic images. Each functional takes the same structure, which r²SCAN+rVV10 in our DFT code relaxed, mostly from a learned potential's proposal. Each element's binding energies are tied to one measured line, so the functionals' agreement on their size shows little, and it's their changes between members that test them. The runs have a frozen core, and on our test molecules r²SCAN's 2p shifts of Al, Si, P and S were on average 6 to 7% larger than all-electron PySCF's, by up to 0.6 eV, and some metals' were off by as large a share or more. A small shift whose initial- and final-state parts nearly cancel can be off by a larger one. A member with unlike atoms of an element gives the sort that its note names. Unless the quantity names an element, that atom can be of another element from one member to the next, as the one that binds comes first. Outside metals each face has its own zero, its vacuum level, so a change of binding energy between faces includes that of their potentials, and spectra wouldn't show it as it stands. Members can differ in their site and coverage, and their own records have the known errors."], "members": [{"member": "TiN(111), with a full layer of NH in the places of the next N", "note": "3d5/2 of Zr in ZrCl4, bonded to 4 Cl, and to 3 N of the surface; counted from free ZrCl4's Zr bonded to 4 Cl; its sort is unchecked against measurements", "r²SCAN": -5.4, "RPBE": -5.36, "PBEsol": -5.26}, {"member": "TiN(111), with a full layer of O in the places of the next N, and H on one O in three", "note": "3d5/2 of Zr in ZrCl4, bonded to 4 Cl, and to O of the surface; counted from free ZrCl4's Zr bonded to 4 Cl; its sort is unchecked against measurements", "r²SCAN": -4.23, "RPBE": -4.25, "PBEsol": -4.1}], "agreement": {"margin": 0.1, "all methods": {"on_each_member's_sign": {"agree": 2, "disagree": 0}, "on_each_pair's_order": {"agree": 1, "disagree": 0}}, "RPBE against r²SCAN": {"on_each_member's_sign": {"agree": 2, "disagree": 0}, "on_each_pair's_order": {"agree": 1, "disagree": 0}, "mean_difference": 0.01, "mean_absolute_difference_as_percent_of_the_mean_size": 0.6, "mean_absolute_difference_in_changes_between_members_as_percent_of_their_mean_size": 5.1}, "PBEsol against r²SCAN": {"on_each_member's_sign": {"agree": 2, "disagree": 0}, "on_each_pair's_order": {"agree": 1, "disagree": 0}, "mean_difference": 0.135, "mean_absolute_difference_as_percent_of_the_mean_size": 2.8, "mean_absolute_difference_in_changes_between_members_as_percent_of_their_mean_size": 0.9}}}, {"quantity": "Cl 2p3/2 binding energy from the Fermi level, in eV", "methods_and_checks": ["Plane-wave PAW DFT in VASP 6.6.1, as the difference of total energies with and without a core hole, corrected on a surface for the hole's periodic images. Each functional takes the same structure, which r²SCAN+rVV10 in our DFT code relaxed, mostly from a learned potential's proposal. Each element's binding energies are tied to one measured line, so the functionals' agreement on their size shows little, and it's their changes between members that test them. The runs have a frozen core, and on our test molecules r²SCAN's 2p shifts of Al, Si, P and S were on average 6 to 7% larger than all-electron PySCF's, by up to 0.6 eV, and some metals' were off by as large a share or more. A small shift whose initial- and final-state parts nearly cancel can be off by a larger one. A member with unlike atoms of an element gives the sort that its note names. Unless the quantity names an element, that atom can be of another element from one member to the next, as the one that binds comes first. Outside metals each face has its own zero, its vacuum level, so a change of binding energy between faces includes that of their potentials, and spectra wouldn't show it as it stands. Members can differ in their site and coverage, and their own records have the known errors."], "members": [{"member": "TiN(111), with a full layer of NH in the places of the next N", "note": "2p3/2 of Cl in ZrCl4, bonded to Zr; its sort is unchecked against measurements", "r²SCAN": 197.94, "RPBE": 197.9, "PBEsol": 197.96}, {"member": "TiN(111), with a full layer of O in the places of the next N, and H on one O in three", "note": "2p3/2 of Cl in ZrCl4, bonded to Zr; its sort is unchecked against measurements", "r²SCAN": 198.54, "RPBE": 198.53, "PBEsol": 198.54}], "agreement": {"margin": 0.1, "all methods": {"on_each_member's_sign": {"agree": 2, "disagree": 0}, "on_each_pair's_order": {"agree": 1, "disagree": 0}}, "RPBE against r²SCAN": {"on_each_member's_sign": {"agree": 2, "disagree": 0}, "on_each_pair's_order": {"agree": 1, "disagree": 0}, "mean_difference": -0.025, "mean_absolute_difference_as_percent_of_the_mean_size": 0.0, "mean_absolute_difference_in_changes_between_members_as_percent_of_their_mean_size": 5.0}, "PBEsol against r²SCAN": {"on_each_member's_sign": {"agree": 2, "disagree": 0}, "on_each_pair's_order": {"agree": 1, "disagree": 0}, "mean_difference": 0.01, "mean_absolute_difference_as_percent_of_the_mean_size": 0.0, "mean_absolute_difference_in_changes_between_members_as_percent_of_their_mean_size": 3.3}}}, {"quantity": "shift from free ZrCl4's Cl bonded to Zr, in eV", "methods_and_checks": ["Plane-wave PAW DFT in VASP 6.6.1, as the difference of total energies with and without a core hole, corrected on a surface for the hole's periodic images. Each functional takes the same structure, which r²SCAN+rVV10 in our DFT code relaxed, mostly from a learned potential's proposal. Each element's binding energies are tied to one measured line, so the functionals' agreement on their size shows little, and it's their changes between members that test them. The runs have a frozen core, and on our test molecules r²SCAN's 2p shifts of Al, Si, P and S were on average 6 to 7% larger than all-electron PySCF's, by up to 0.6 eV, and some metals' were off by as large a share or more. A small shift whose initial- and final-state parts nearly cancel can be off by a larger one. A member with unlike atoms of an element gives the sort that its note names. Unless the quantity names an element, that atom can be of another element from one member to the next, as the one that binds comes first. Outside metals each face has its own zero, its vacuum level, so a change of binding energy between faces includes that of their potentials, and spectra wouldn't show it as it stands. Members can differ in their site and coverage, and their own records have the known errors."], "members": [{"member": "TiN(111), with a full layer of NH in the places of the next N", "note": "2p3/2 of Cl in ZrCl4, bonded to Zr; counted from free ZrCl4's Cl bonded to Zr; its sort is unchecked against measurements", "r²SCAN": -5.63, "RPBE": -5.61, "PBEsol": -5.51}, {"member": "TiN(111), with a full layer of O in the places of the next N, and H on one O in three", "note": "2p3/2 of Cl in ZrCl4, bonded to Zr; counted from free ZrCl4's Cl bonded to Zr; its sort is unchecked against measurements", "r²SCAN": -3.98, "RPBE": -4.01, "PBEsol": -3.91}], "agreement": {"margin": 0.1, "all methods": {"on_each_member's_sign": {"agree": 2, "disagree": 0}, "on_each_pair's_order": {"agree": 1, "disagree": 0}}, "RPBE against r²SCAN": {"on_each_member's_sign": {"agree": 2, "disagree": 0}, "on_each_pair's_order": {"agree": 1, "disagree": 0}, "mean_difference": -0.005, "mean_absolute_difference_as_percent_of_the_mean_size": 0.5, "mean_absolute_difference_in_changes_between_members_as_percent_of_their_mean_size": 3.0}, "PBEsol against r²SCAN": {"on_each_member's_sign": {"agree": 2, "disagree": 0}, "on_each_pair's_order": {"agree": 1, "disagree": 0}, "mean_difference": 0.095, "mean_absolute_difference_as_percent_of_the_mean_size": 2.0, "mean_absolute_difference_in_changes_between_members_as_percent_of_their_mean_size": 3.0}}}]}